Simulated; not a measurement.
{"formula": "K2Mn3(HPO3)4", "space_group": "R-3m", "property": "magnetocrystalline anisotropy and orbital moments", "method": {"name": "r²SCAN with spin–orbit coupling, in the projected form, by second variation, without the spins' canting", "program": "dft", "known_error": "On insulators with first-row d³ or high-spin d⁵ ions in our tests, it missed the measured anisotropy by up to 0.35 meV per magnetic atom. On eight of those in the DFT code, second variation missed by up to 0.13 meV, which was half of that crystal's measured value, and gave the wrong sign for one with a tiny anisotropy. r²SCAN has no unique form for spins that can tilt. On 60 random magnets with small cells, in the DFT code but with older PAW data and coarser k-meshes, the spin–orbit part in its multicollinear form, which we trust less, differed from the projected form's by a median of 21%, and had the other sign for 6."}, "notes": ["These values belong to the calculated collinear order, which may well not be the real one, and another order would have others.", "In the calculated order, spins are opposed in all of the Mn1–Mn2 pairs at 2.98 Å. An element's sites are numbered as they come in the structure. The real crystal's pattern can be another.", "The anisotropy is for 0 K, and includes the dipolar energy. We haven't tested the orbital moments against measurements.", "The remaining notes are on the crystal's structure and ground state.", "In our tests on oxides of divalent Mn or Ni, the gap in r²SCAN with a U was mostly too narrow, by up to 1.8 eV.", "r²SCAN+U can choose the wrong magnetic order, or give one to a crystal that really has none."], "structure": {"cell": {"a": 5.452, "c": 35.162}, "sites": [["K", "6c", 0, 0, 0.1868], ["Mn", "3a", 0, 0, 0], ["Mn", "6c", 0, 0, 0.0847], ["H", "6c", 0, 0, 0.3438], ["H", "6c", 0, 0, 0.4019], ["P", "6c", 0, 0, 0.304], ["P", "6c", 0, 0, 0.4417], ["O", "18h", 0.1547, 0.8453, 0.5455], ["O", "18h", 0.1564, 0.8436, 0.7077]], "relaxed_in": "r²SCAN+U (U = 1.7 eV on Mn)", "starting_structure": "a measured one from the Crystallography Open Database"}, "values": {"anisotropy_constant_MJ_per_m3": -0.14, "anisotropy_energy_meV_per_magnetic_atom": -0.085, "easy_plane_at_right_angles_to": "[0.11 0.22 1]", "direction_is_clear_of_the_known_error": false, "orbital_moments_μB": {"spins along [0.11 0.22 1]": {"Mn1": 0.002, "Mn2": 0.002}, "spins along a": {"Mn1": 0.002, "Mn2": 0.002}}}, "ground_state": {"method": "r²SCAN+U", "program": "dft", "energy_above_hull_meV_per_atom": 0, "magnetic_order": "antiferromagnetic"}, "notes_on_the_results": {"notes": ["Spin–orbit coupling is added to the collinear state by second variation. In r²SCAN the spin moments within atomic spheres are Mn1 ±4.29, Mn2 ±4.21 μB. This calculation leaves out the U, so its moments and gap differ from the ground state's. Without spin–orbit coupling, and on a rough k-mesh, the gap is about 3.6 eV.", "The spins come out lying in the plane at right angles to [0.11 0.22 1]. Along [0.11 0.22 1] they cost 0.085 meV per magnetic atom more, so K = −0.136 MJ/m³. In our tests on insulators semilocal functionals have missed by as much as this K, so which direction is easiest is in some doubt. The order has less symmetry than the crystal, and this is for the domain whose spins are reversed by the shortest step along [110] and kept by that along a.", "In meV per magnetic atom, the energy along a less that along [0.11 0.22 1] is made of −0.001 from spin–orbit coupling in second variation and −0.085 from the dipolar fields between the atoms (without a sample's shape). Half the change in each element's spin–orbit energy is K +0.000, Mn −0.002, H +0.000, P +0.001, O +0.000. That splits what two elements cause together equally between them, and would add up to the first part if second order were exact.", "Orbital moments are means over a site's atoms, projected on orthogonalised (Löwdin) atomic orbitals, in second variation, and positive where parallel to the atom's spin.", "The dipolar part is summed over the spin density of the run without spin–orbit coupling. It leaves out each atom's field on itself, taking an atom to be all the points that lie nearest to it. With touching spheres as the atoms, it would be −0.091 meV per magnetic atom, in place of −0.085.", "In its projected form, r²SCAN sees the spin density only along the direction that is being tested, so a tilt of the spins away from that direction has no exchange field. Symmetry lets the spins cant when they lie along some of these directions. The projected form leaves out the energy of that canting, which can exceed the whole anisotropy, and reverse its sign. Second variation in the multicollinear form, which includes canting but can also give an ion a false anisotropy, above all one of spin ½, would make the whole energy along a less that along [0.11 0.22 1] −0.076 meV per magnetic atom, in place of −0.085.", "The finest k-mesh has 144 points, with a smearing of 0.05 eV. The directions are compared by their free energies at that smearing. The PAW data and the cutoff, of 594 eV, are the defaults of the DFT code."]}, "run_times": {"this_property": ["r²SCAN single point (50 atoms, 18 k-points, spin-polarised): 14 s on 8 vCPUs (Intel Xeon).", "NumPy and SciPy, dipolar sum over the spin density: 26 s on 8 vCPUs (Intel Xeon).", "r²SCAN single point with force-theorem magnetic anisotropy, continued from the converged state, 3 runs (50 atoms, 18 k-points, spin-polarised): from 81 s to 4.9 min (144-point k-mesh for the non-self-consistent bands) on 8 vCPUs (Intel Xeon), summing to 10 min.", "Together these used 85 vCPU-minutes."]}}